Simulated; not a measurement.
{"formula": "RbGdZnSe3", "space_group": "Cmcm", "property": "electric field gradients and quadrupole couplings", "method": {"name": "r²SCAN+rVV10", "program": "dft", "known_error": "In our tests on 74 crystals, none a known magnet or with a U, 83 quadrupole couplings lay typically 10% from the measured ones, but small ones can be far off, and in four salts with nearly degenerate d orbitals Fe's Mössbauer splittings were mostly 1.6 to 3 times too large."}, "notes": ["The gradients are for atoms at rest. Vzz is the tensor's principal value of largest size. A coupling is the size of eQVzz/h, for the isotope's tabulated quadrupole moment Q (Stone, IAEA, INDC(NDS)-0833, 2021). A site's number counts its element's sites in the structure's order.", "Spin–orbit coupling is left out, which can move the gradients at and beside Gd. In our tests it moved some heavy elements' by next to nothing, and Bi's in Bi₂Se₃ by over half.", "The gradient at Gd is less sure than the known error says: in our tests on three metals, Gd's was 0.4 to 1.6 times the measured one.", "The gradients are those of the magnetic state, whose order, uneven filling of the orbitals or slight distortion can give a site a gradient or an asymmetry that the structure's symmetry forbids. Where it makes a site's atoms differ, the largest is given. An NQR line leaves out the hyperfine field of that order, which would split it.", "The remaining notes are on the crystal's structure and ground state.", "The gap in r²SCAN+rVV10 is typically 20 to 30% too narrow, by our tests.", "r²SCAN+rVV10 can choose the wrong magnetic order, or give one to a crystal that really has none."], "values": {"sites": {"Rb": {"Vzz_1e21_V_per_m2": 1.07, "asymmetry": 0.57, "isotope": "87Rb", "quadrupole_coupling_size_MHz": 3.46, "highest_NQR_line_MHz": 1.82}, "Gd": {"Vzz_1e21_V_per_m2": 6.53, "asymmetry": 0.23, "isotope": "155Gd", "quadrupole_coupling_size_MHz": 201, "highest_NQR_line_MHz": 101}, "Zn": {"Vzz_1e21_V_per_m2": -3.93, "asymmetry": 0.25, "Vzz_axis": "along c", "isotope": "67Zn", "quadrupole_coupling_size_MHz": 11.6, "highest_NQR_line_MHz": 3.44}, "Se1": {"Vzz_1e21_V_per_m2": 12.1, "asymmetry": 0.7}, "Se2": {"Vzz_1e21_V_per_m2": 16.5, "asymmetry": 0.04}}}, "structure": {"cell": {"a": 4.148, "b": 14.98, "c": 10.975}, "sites": [["Rb", "4c", 0, 0.2567, 0.25], ["Gd", "4a", 0, 0, 0], ["Zn", "4c", 0, 0.5398, 0.25], ["Se", "4c", 0, 0.9399, 0.25], ["Se", "8f", 0, 0.3741, 0.5629]], "relaxed_in": "r²SCAN+rVV10", "starting_structure": "a calculated one, made by putting other elements into a structure from the Materials Project or the Crystallography Open Database and relaxing it with the learned potential PET-OMat"}, "ground_state": {"method": "r²SCAN+rVV10", "program": "dft", "energy_above_hull_meV_per_atom": 0, "magnetic_order": "antiferromagnetic"}, "run_times": {"this_property": ["r²SCAN+rVV10 single point with electric field gradients (24 atoms, 72 k-points, spin-polarised): 46 s on 16 vCPUs (AMD EPYC)."]}}